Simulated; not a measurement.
{"formula": "Mg2Ta2O7", "space_group": "P-1", "property": "refractive index and optical absorption", "method": {"name": "r²SCAN by independent particles, moved to HSE06's gap, without excitons, local fields, phonons or spin–orbit coupling", "program": "dft", "known_error": "In our tests on 54 crystals with direct gaps over 1.2 eV, it missed the refractive index measured below the gap by 3% on average, while Abbe numbers were about a quarter too high, and absorption near the edge was often only half the measured."}, "notes": ["The onsets share the error of HSE06's gap. In our tests on 35 oxides of early transition metals to which it gave over 4 eV, HSE06's gap was always wider than the measured one, mostly an edge of absorption, by 1.0 eV on average.", "Coordinates of k are in the reciprocal axes of the conventional cell.", "The remaining notes are on the crystal's structure and ground state.", "In a wide-gap oxide of Ti, V, Nb, Ta, Mo or W, the gap in r²SCAN is typically 0 to 15% below the measured edge of absorption, by our tests."], "structure": {"cell": {"a": 5.26, "b": 5.095, "c": 5.429, "alpha": 102.3, "beta": 101.92, "gamma": 92.88}, "sites": [["Mg", "2i", 0.034, 0.3414, 0.252], ["Ta", "2i", 0.4194, 0.2073, 0.8087], ["O", "1f", 0.5, 0, 0.5], ["O", "2i", 0.1254, 0.3201, 0.6163], ["O", "2i", 0.2594, 0.9268, 0.9398], ["O", "2i", 0.3279, 0.4743, 0.1276]], "relaxed_in": "r²SCAN", "starting_structure": "a guess, made by putting other elements into another crystal's structure, and relaxing or resizing it with learned potentials"}, "values": {"refractive_index_at_long_wavelengths": 1.9, "electronic_permittivity": 3.61, "refractive_index_at_589_nm": 1.94, "refractive_index_at_589_nm_by_polarisation": {"at 28° from a": 1.91, "at 45° from b": 1.94, "at 33° from c": 1.96}, "birefringence_at_long_wavelengths": 0.044, "birefringence_at_589_nm": 0.048, "abbe_number": 38, "onset_of_direct_absorption_at_1_per_μm_eV": 5.83, "onset_above_band_gap_eV": 0.25, "onset_of_direct_absorption_at_10_per_μm_eV": 5.96, "direct_absorption_at_589_nm_per_μm": 0, "efficiency_of_an_ideal_solar_cell_0.5_μm_thick_by_direct_absorption_percent": 0.0}, "ground_state": {"method": "r²SCAN", "program": "dft", "energy_above_hull_meV_per_atom": 41, "magnetic_order": "none"}, "notes_on_the_results": {"notes": ["Every transition is moved up by 1.09 eV, which makes the least direct gap 5.70 eV, as in HSE06. The band gap in HSE06 is 5.58 eV, and without phonons nothing is absorbed between the two.", "The transition across r²SCAN's least direct gap, at the zone-boundary point k = (0, 0.5, −0.5), is weak: its Kane energy 2|p|²/m is 0.10 eV, as a mean over polarisations. The first transition at that point whose mean Kane energy is 1 eV or more lies 0.94 eV higher.", "Some polarisation reaches 1 per μm at 5.78 eV, and at 5.90 eV all of them do, a spread of 0.12 eV. The first polarisation lies at 24° from b and the last at 38° from a, 88° apart.", "Up to 13 eV, the mean ε₂, smoothed, has peaks of 5.7 at 7.5 eV and 4.1 at 10.6 eV.", "The remaining notes are on the crystal's structure and ground state.", "The crystal's relaxation began in space group P-1 with 22 atoms in the primitive cell, and ended within 0.03 Å of a smaller cell in that group."]}, "run_times": {"this_property": ["HSE06 single point with band energies (11 atoms, 36 k-points, bands at 5 k-points): 12 s on 16 vCPUs (AMD EPYC).", "r²SCAN single point with independent-particle optics, 2 runs (11 atoms, 120 k-points): 19 s (1 k-point for the optics, 31 empty bands) and 4.2 min (42 empty bands) on 4 vCPUs (AMD EPYC).", "Together these used 21 vCPU-minutes."]}}